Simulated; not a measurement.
{"formula": "Zr4CuAs", "space_group": "P4/mcc", "property": "plasma frequency and Fermi velocity", "method": {"name": "r²SCAN", "program": "The DFT code and BoltzTraP2 26.3.1", "known_error": "In our tests on 28 metals, its plasma frequencies missed the measured ones by 13% in the median and were mostly too high, most of all in the magnets Fe and FeSn, at 1.7 and 2.6 times the measured."}, "notes": ["BoltzTraP2 interpolated the bands from 1440 irreducible k-points. The sums over the Fermi surface are at 300 K, without spin–orbit coupling. The plasma frequency is Drude's, unscreened. All electrons are taken to have one mean free path λ, which isn't calculated. Correlations that make electrons heavier are left out."], "structure": {"cell": {"a": 6.556, "c": 5.452}, "sites": [["Zr", "8m", 0.153, 0.342, 0], ["Cu", "2a", 0, 0, 0.25], ["As", "2c", 0.5, 0.5, 0.25]], "relaxed_in": "r²SCAN", "starting_structure": "a calculated one from the Alexandria database"}, "values": {"plasma_frequency_eV": 2.85, "rms_fermi_velocity_1e5_m_per_s": 2.85, "resistivity_times_mean_free_path_1e-16_ohm_m2": 18.8, "lowest_plasma_frequency_eV": 2.44, "highest_plasma_frequency_eV": 3.53, "resistivity_times_mean_free_path_along_best_axis_1e-16_ohm_m2": 13.4, "resistivity_times_mean_free_path_along_worst_axis_1e-16_ohm_m2": 23.5}, "ground_state": {"method": "r²SCAN", "program": "dft", "energy_above_hull_meV_per_atom": 65, "magnetic_order": "none"}, "notes_on_the_results": {"notes": ["The plasma frequency is 2.44 eV in the ab plane and 3.53 along c, with a root mean square of 2.85. On their own k-mesh, these sums have 0.75 states per eV and atom at the Fermi level.", "The resistivity times λ is 23.5 × 10⁻¹⁶ Ω m² in the ab plane and 13.4 along c, with a harmonic mean of 18.8."]}, "run_times": {"this_property": ["r²SCAN single point with band energies (12 atoms, 180 k-points, bands at 42 k-points): 30 s on 4 vCPUs (Intel Xeon).", "r²SCAN single point with band energies, 9 runs (12 atoms, 180 k-points): from 11 s (bands at 320 k-points) to 42 s (bands at 720 k-points) on 16 vCPUs, summing to 3.3 min.", "BoltzTraP2, band interpolation and Boltzmann transport, 5 runs (12 atoms, 9 bands): from 2 s (42 irreducible k-points) to 15 s (1,440 irreducible k-points) on 4 vCPUs (Intel Xeon), summing to 28 s.", "Together these used 57 vCPU-minutes."]}}